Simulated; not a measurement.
{"formula": "Sr3Zn2", "space_group": "P4/mbm", "property": "Bader charges", "method": {"name": "r²SCAN, with Bader's analysis of the density", "program": "our DFT code", "known_error": "In our tests on over 100 crystals, our DFT code's and VASP's mean charges of an element differed by 0.01 e in the median, and by about 0.3 e at most, in perchlorates, where our DFT code's match a calculation with all the electrons."}, "notes": ["Sites are numbered by element in the order of the structure's list, and are given only where an element's atoms differ by 0.05 e or more.", "A Bader charge is not an oxidation state: in a salt it's usually smaller, and in an alloy it also counts how the atoms share the space.", "Our own script averages the atoms' charges, and gives any maximum of the density on a bond between two like atoms of a non-metal or metalloid to those atoms.", "Electrons between the atoms, as in an electride, count as an atom's unless the density has a maximum there."], "values": {"mean_charges_e": {"Sr": 0.99, "Zn": -1.49}, "charges_of_unlike_sites_e": {"Sr1": 0.59, "Sr2": 1.19}, "mean_basin_volumes_Å3": {"Sr": 29.3, "Zn": 43.7}}, "structure": {"cell": {"a": 8.336, "c": 5.05}, "sites": [["Sr", "2a", 0, 0, 0], ["Sr", "4h", 0.1699, 0.6699, 0.5], ["Zn", "4g", 0.3914, 0.8914, 0]], "relaxed_in": "r²SCAN", "starting_structure": "a calculated one from the Alexandria database"}, "ground_state": {"method": "r²SCAN", "program": "our DFT code", "energy_above_hull_meV_per_atom": 25, "magnetic_order": "none"}, "run_times": {"this_property": ["Our DFT code, r²SCAN single point with Bader charges (10 atoms, 250 k-points): 25 s on 4 vCPUs (AMD EPYC)."]}}